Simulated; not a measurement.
{"formula": "TbErCu2O4", "space_group": "P-3m1", "property": "refractive index and optical absorption", "method": {"name": "r²SCAN by independent particles, moved to HSE06's gap, without excitons, local fields, phonons or spin–orbit coupling", "program": "our DFT code", "known_error": "We have no test with 4f electrons held in the core, and in our tests on 54 other crystals with direct gaps over 1.2 eV, it missed the refractive index measured below the gap by 3% on average."}, "notes": ["The 4f electrons of Tb and Er are held in the core, so every transition from or to them is missing, and the real crystal can absorb light below these onsets.", "The onsets share the error of HSE06's gap. In our tests on 80 compounds of Cu or Ag, HSE06 missed the measured gap by 0.35 eV on average, and was usually too narrow.", "The remaining notes are on the crystal's structure and ground state.", "Tb and Er are calculated as trivalent, with their 4f electrons held in the core, so those moments and levels are left out. Their PAW files are pslibrary's, regenerated with an added f projector that was set by agreement with VASP.", "r²SCAN binds monovalent Cu in oxides too weakly against divalent Cu and the metal, by about 0.1 eV for each Cu atom in our test against measurement. So it makes Cu₂O unstable against CuO and Cu, though the real one is stable. Tb's filled 4f level can really lie above the anions' bands, and narrow the gap greatly.", "r²SCAN puts Cu's and Ag's filled d levels too high, so such a compound's gap is typically 0.8 to 1.5 eV too narrow, and can close."], "values": {"refractive_index_at_long_wavelengths": 2.06, "electronic_permittivity": 4.26, "refractive_index_at_589_nm": 2.15, "refractive_index_at_589_nm_by_polarisation": {"across c": 2.21, "along c": 2.02}, "birefringence_at_long_wavelengths": 0.147, "birefringence_at_589_nm": 0.189, "abbe_number": 17, "onset_of_direct_absorption_at_1_per_μm_eV": 4.04, "onset_above_band_gap_eV": 0.1, "onset_of_direct_absorption_at_10_per_μm_eV": 4.09, "direct_absorption_at_589_nm_per_μm": 0, "efficiency_of_an_ideal_solar_cell_0.5_μm_thick_by_direct_absorption_percent": 0.0}, "structure": {"cell": {"a": 3.517, "c": 11.333}, "sites": [["Tb", "1a", 0, 0, 0], ["Er", "1b", 0, 0, 0.5], ["Cu", "2d", "1/3", "2/3", 0.2521], ["O", "2d", "1/3", "2/3", 0.0925], ["O", "2d", "1/3", "2/3", 0.4117]], "relaxed_in": "r²SCAN", "starting_structure": "a calculated one from the Open Quantum Materials Database"}, "ground_state": {"method": "r²SCAN", "program": "our DFT code", "energy_above_hull_meV_per_atom": 28, "magnetic_order_without_4f_moments": "none"}, "notes_on_the_results": {"notes": ["Every transition is moved up by 1.04 eV, which makes the least direct gap 4.04 eV, as in HSE06. The band gap in HSE06 is 3.94 eV, and without phonons nothing is absorbed between the two.", "The transition across r²SCAN's least direct gap, at M, is allowed: its Kane energy 2|p|²/m is 2.53 eV, as a mean over polarisations (3.8 across c and 0.00 along c).", "Some polarisation reaches 1 per μm at 4.04 eV, and at 4.17 eV all of them do, a spread of 0.12 eV. By axis, it is first reached at 4.04 eV across c and 4.17 eV along c.", "Up to 11 eV, the mean ε₂, smoothed by 0.1 eV, has peaks of 7.7 at 5.0 eV, 2.7 at 6.1 eV, 4.1 at 7.5 eV and 4.2 at 9.0 eV."]}, "run_times": {"this_property": ["Our DFT code, HSE06 single point with band energies (8 atoms, 98 k-points, bands at 4 k-points): 81 s on 16 vCPUs (Intel Xeon).", "Our DFT code, r²SCAN single point with independent-particle optics (8 atoms, 192 k-points, 78 bands, k·p interpolation between the k-points): 54 s on 4 vCPUs (Intel Xeon).", "Our DFT code, r²SCAN single point with independent-particle optics (8 atoms, 192 k-points, 1 k-point for the optics, 24 empty bands): 16 s on 4 vCPUs (Intel Xeon).", "Together these used 26 vCPU-minutes."]}}